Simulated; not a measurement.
{"formula": "PbGdF5", "space_group": "C2/c", "property": "magnetic ordering temperature, exchange couplings and magnons", "method": {"name": "r²SCAN fit to collinear orders' energies, with a classical Monte Carlo", "program": "The DFT code and UppASD 6.0.2", "known_error": "Our tests had too few crystals with such spins to give its error."}, "notes": ["These values belong to the calculated collinear order, which may well not be the real one, and another order would have others.", "The couplings are from the energies of collinear orders, with the relaxed crystal held. 15 runs were made, in cells of up to 28 atoms. The k-meshes have 24 to 48 points.", "The model leaves out anisotropy, which can hold a collinear order against a small gain.", "The Curie–Weiss temperature is much rougher than an ordering temperature, and can have the wrong sign where couplings compete.", "A coupling's neighbours are the number of such pairs that an atom of its first site has, on average.", "With the same couplings, quantum spins S would have mean-field and Curie–Weiss temperatures (S + 1)/S times as large as these classical ones.", "The model leaves out the spins' dipolar energy, which matters where they order at a few kelvin.", "The values leave out spin–orbit coupling.", "The remaining notes are on the crystal's structure and ground state.", "Without spin–orbit coupling, the gap in r²SCAN of a halide of Tl or Pb is typically about 10% too narrow.", "With spin–orbit coupling a gap in r²SCAN is usually too narrow, so it needn't be nearer the real one than the gap without.", "r²SCAN can choose the wrong magnetic order, or give one to a crystal that really has none."], "caution": "Some of these results are doubtful; see the notes after them.", "values": {"curie_temperature_K": null, "mean_field_temperature_K": null, "curie_weiss_temperature_K": -0.63, "model_keeps_the_order": false, "magnon_bandwidth_meV": null, "mean_spins_with_what_they_induce_μB": {"Gd": 7.0}, "chief_couplings": [{"pair": "Gd–Gd", "distance_Å": 3.78, "neighbours": 2, "J_meV": -0.05}, {"pair": "Gd–Gd", "distance_Å": 4.34, "neighbours": 2, "J_meV": -0.03}, {"pair": "Gd–Gd", "distance_Å": 5.64, "neighbours": 2, "J_meV": 0.0}, {"pair": "Gd–Gd", "distance_Å": 5.82, "neighbours": 2, "J_meV": 0.0}, {"pair": "Gd–Gd", "distance_Å": 6.7, "neighbours": 2, "J_meV": 0.0}]}, "structure": {"cell": {"a": 4.341, "b": 15.986, "c": 5.815, "beta": 93.09}, "sites": [["Pb", "4e", 0, 0.1786, 0.25], ["Gd", "4e", 0, 0.4243, 0.25], ["F", "4e", 0, 0.8754, 0.25], ["F", "8f", 0.0074, 0.3088, 0.0021], ["F", "8f", 0.2335, 0.4614, 0.601]], "relaxed_in": "r²SCAN", "starting_structure": "a calculated one, made by putting other elements into a structure from the Materials Project or the Crystallography Open Database and relaxing it with the learned potential PET-OMat"}, "ground_state": {"method": "r²SCAN", "program": "dft", "energy_above_hull_meV_per_atom": 10, "magnetic_order": "ferromagnetic", "kind_of_order_is_decided_in_this_method": false}, "notes_on_the_results": {"notes": ["They are fitted to E = −Σ J e·e over pairs of unit vectors, so a positive J favours parallel spins. There are 7 couplings, out to 7.1 Å, which take in those of longer bonds. Of the couplings, 2 are too small to tell from none, and taken as none. The fit has no separate term for one bond within that reach, at 5.87 Å, so its coupling is either missing or taken in by others. The fit misses the energies by 0.00 meV per spin, where those energies span 0.17 meV per spin. One of the orders lies 0.16 meV per spin below the calculated order.", "All of one atom's couplings add up to: Gd −0.16 meV.", "Cooled in UppASD, the model ends in a spiral or canted state, 0.16 meV per spin below this order. In that state the Gd–Gd pairs at 3.78 Å that are parallel in this order have a mean cosine of −1.00, and the Gd–Gd pairs at 4.34 Å that are parallel in this order have a mean cosine of −1.00.", "In a classical Monte Carlo (UppASD) the cooled state orders at 0.28 K, against 0.64 K in mean field. Since that state isn't the collinear order that was calculated, neither of its temperatures is given as a value. In one direction its order has next to no stiffness, since its layers or chains are hardly coupled or since couplings cancel, and a lone layer or chain of such spins never quite orders. So the Monte Carlo's figure is only an estimate: the temperature at which the order spreads across the finite sample that was simulated, or across one of its layers. Whether and where the real crystal orders would depend on its anisotropy and on quantum fluctuations, which are left out.", "The remaining notes are on the crystal's structure and ground state.", "The magnetic order is undecided, since the lowest states are too close to rank with confidence.", "The gap depends on the order: in r²SCAN and on the same k-points, another state, with opposed spins and no net moment, has a gap that is 0.06 eV wider."]}, "run_times": {"this_property": ["r²SCAN single point, 2 runs (14 atoms, 48 k-points, spin-polarised): 22 to 30 s each on 4 vCPUs (Intel Xeon).", "r²SCAN single point, 13 runs (28 atoms, spin-polarised): from 11 s to 38 s (both of those: 24 k-points) on 16 vCPUs (Intel Xeon), summing to 4.3 min.", "UppASD, classical Heisenberg Monte Carlo temperature scan with the model's ground state (2 spins and 10 couplings per cell, supercells of some thousands of spins): 34 s on 16 vCPUs (AMD EPYC).", "Together these used 81 vCPU-minutes."]}}